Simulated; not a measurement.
{"formula": "RhNpO4", "space_group": "I4_1md", "property": "Mössbauer parameters", "of": {"nucleus": "237Np"}, "method": {"name": "r²SCAN", "program": "dft", "known_error": "In our tests its isomer shifts missed 6 measured ones by 6 mm/s on average, of a range of 92."}, "notes": ["The parameters are for atoms at rest. They are calculated with harder PAW data than usual. Velocities are for the γ ray of 59.54 keV. They are calculated without the U, on the structure and in the magnetic order that r²SCAN+U gave. The coupling is eQVzz, for the ground level's tabulated quadrupole moment Q of +3886 mb (Stone, IAEA, INDC(NDS)-0833, 2021).", "The isomer shift is against NpAl₂, from the density at the nucleus by a straight line that is fitted to the measured shifts of 6 sites. So few sites, of which only one is in a metal, make the known error itself unsure. The one of Np(VI) was missed by 16 mm/s when it was left out of the fit. We haven't compared this nucleus's calculated couplings with measured ones.", "Spin–orbit coupling is left out, which can move the gradients at and beside Np. In our tests it moved some heavy elements' by next to nothing, and Bi's in Bi₂Se₃ by over half.", "The gradients are those of the magnetic state, whose order, uneven filling of the orbitals or slight distortion can give a site a gradient or an asymmetry that the structure's symmetry forbids.", "The remaining notes are on the crystal's structure and ground state.", "The ground state's moments on neptunium are the spins alone, without the orbital moments that spin–orbit coupling brings. The real moments on neptunium, and their order, may be quite different, or they may vanish.", "r²SCAN+U can choose the wrong magnetic order, or give one to a crystal that really has none."], "caution": "The crystal's structure or ground state is in some doubt; see the notes after the results.", "values": {"sites": {"Np": {"isomer_shift_mm_per_s": -35, "quadrupole_coupling_mm_per_s": null}}}, "structure": {"cell": {"a": 6.996, "c": 6.269}, "sites": [["Rh", "4a", 0, 0, 0], ["Np", "4a", 0, 0, 0.4939], ["O", "8b", 0, 0.1876, 0.7578], ["O", "8b", 0, 0.2027, 0.2464]], "relaxed_in": "r²SCAN+U (U = 1 eV on Np)", "starting_structure": "a calculated one from the Alexandria database"}, "ground_state": {"method": "r²SCAN+U", "program": "dft", "energy_above_hull_meV_per_atom": 117, "magnetic_order": "ferromagnetic"}, "notes_on_the_results": {"notes": ["At Np the calculation gives a quadrupole coupling eQVzz of +83.28 mm/s, from Vzz = +42.6 at right angles to c and η = 0.05, with Vzz in 10²¹ V/m².", "No quadrupole coupling is given as a value, since the f shell may be partly filled, and this calculation can't be relied on for which of its orbitals are filled.", "No hyperfine field is given, since at Np it usually comes mostly from the 5f electrons' orbital moment, which needs spin–orbit coupling.", "The remaining notes are on the crystal's structure and ground state.", "The electrons with a U may settle in several states, and this is the lowest that a search found in this cell."]}, "run_times": {"this_property": ["r²SCAN single point, 2 runs (12 atoms, spin-polarised): 52 s (4×4×4 k-mesh) and 2.0 min (256 k-points) on 4 vCPUs (Intel Xeon).", "r²SCAN single point with electric field gradients (12 atoms, 256 k-points, spin-polarised, 800 eV cutoff): 2.9 min on 4 vCPUs (Intel Xeon).", "Together these used 23 vCPU-minutes."]}}